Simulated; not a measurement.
{"formula": "WMo2S6", "space_group": "P3m1", "property": "Seebeck coefficient against doping and temperature", "of": {"carriers": "electrons"}, "method": {"name": "Boltzmann equation at a constant relaxation time, on HSE06's bands with spin–orbit coupling, as our own script fitted them to its levels and r²SCAN's", "program": "The DFT code and BoltzTraP2 26.3.1", "known_error": "In our only tests with gaps over 1 eV in r²SCAN, on three oxides and TiCoSb, whose gaps reach 2.2 eV, it fell short of all 14 measured coefficients, typically by a third. Our checks add no k-points between the lines that a note describes, so a value can occasionally be off by several times what they show, above all where many bands cross near an edge, as in a supercell."}, "notes": ["Each mass is that of one parabolic band with as many electrons and the same conductivity or Seebeck coefficient.", "While one sign of carrier conducts, the coefficient depends on how the relaxation time changes with energy, and not on its length. The second set of values has scattering in proportion to the density of states, which in doped crystals missed measurements by more, nearly always falling short, and sometimes had the wrong sign.", "Doping only moves the Fermi level in the static crystal's bands, which is crude at 10²¹ per cm³. Phonon drag and polarons are left out, and whether the crystal can be so doped or so heated isn't calculated."], "caution": "Some of these results are doubtful; see the notes after them.", "structure": {"cell": {"a": 3.171, "c": 19.266}, "sites": [["W", "1a", 0, 0, 0], ["Mo", "1a", 0, 0, 0.3538], ["Mo", "1b", "1/3", "2/3", 0.6765], ["S", "1a", 0, 0, 0.5958], ["S", "1a", 0, 0, 0.7573], ["S", "1b", "1/3", "2/3", 0.0811], ["S", "1b", "1/3", "2/3", 0.273], ["S", "1b", "1/3", "2/3", 0.4346], ["S", "1b", "1/3", "2/3", 0.9189]], "relaxed_in": "r²SCAN+rVV10", "starting_structure": "a calculated one from the Alexandria database"}, "values": {"net_doping_per_cm3": [1e+18, 1e+19, 1e+20, 1e+21], "seebeck_coefficient_microvolt_per_K": {"300 K": [-560, -363, -174, -64], "600 K": [-660, -462, -269, -112], "900 K": [-719, -521, -326, -148]}, "seebeck_coefficient_with_scattering_by_density_of_states_microvolt_per_K": {"300 K": [-530, -332, -139, -20], "600 K": [-599, -401, -205, -52], "900 K": [-648, -452, -256, -84]}, "seebeck_coefficient_by_axis_microvolt_per_K": {"a": {"300 K": [-559, -361, -171, -64], "600 K": [-656, -458, -266, -111], "900 K": [-716, -518, -323, -147]}, "c": {"300 K": [null, null, null, -71], "600 K": [-783, -583, -374, -125], "900 K": [-786, -589, -387, -177]}}, "conductivity_over_relaxation_time_1e18_per_ohm_m_s": {"300 K": [0.045, 0.45, 4.3, 35], "600 K": [0.039, 0.39, 3.8, 32], "900 K": [0.034, 0.34, 3.3, 29]}, "conductivity_over_relaxation_time_by_axis_1e18_per_ohm_m_s": {"a": {"300 K": [0.067, 0.66, 6.4, 49], "600 K": [0.057, 0.57, 5.5, 46], "900 K": [0.049, 0.48, 4.8, 41]}, "c": {"300 K": [null, null, null, 6.6], "600 K": [0.003, 0.03, 0.34, 5.2], "900 K": [0.004, 0.04, 0.41, 4.6]}}, "undoped_seebeck_coefficient_microvolt_per_K": {"900 K": -124}, "undoped_seebeck_coefficient_with_scattering_by_density_of_states_microvolt_per_K": {"900 K": 484}, "undoped_seebeck_coefficient_by_axis_microvolt_per_K": {"a": {"900 K": -159}, "c": {"900 K": 328}}, "undoped_conductivity_over_relaxation_time_1e18_per_ohm_m_s": {"900 K": 0.0011}, "undoped_conductivity_over_relaxation_time_by_axis_1e18_per_ohm_m_s": {"a": {"900 K": 0.0015}, "c": {"900 K": 0.00023}}, "undoped_carriers_of_each_sign_per_cm3": {"900 K": 1.7e+16}, "fermi_level_above_the_conduction_band_bottom_eV": {"300 K": [-0.11, -0.05, 0.02, 0.17], "600 K": [-0.27, -0.15, -0.03, 0.15], "900 K": [-0.47, -0.29, -0.1, 0.12]}, "conductivity_mass_in_electron_masses": {"300 K": [0.63, 0.63, 0.66, 0.81], "600 K": [0.72, 0.73, 0.74, 0.88], "900 K": [0.84, 0.84, 0.85, 0.98]}, "seebeck_mass_in_electron_masses": {"300 K": [1.7, 1.7, 1.6, 2.2], "600 K": [1.8, 1.8, 1.8, 2.1], "900 K": [1.9, 1.9, 1.9, 2.0]}, "highest_power_factor_over_relaxation_time_1e10_W_per_m_K2_s": {"300 K": 15, "600 K": 42, "900 K": 64}, "doping_at_that_power_factor_per_cm3": {"300 K": 7e+20, "600 K": 7e+20, "900 K": 9e+20}, "seebeck_coefficient_at_that_power_factor_microvolt_per_K": {"300 K": -75, "600 K": -134, "900 K": -159}, "with_a_coefficient_of_at_least_100_microvolt_per_K": {"highest_power_factor_over_relaxation_time_1e10_W_per_m_K2_s": {"300 K": 14}, "doping_at_that_power_factor_per_cm3": {"300 K": 3e+20}, "seebeck_coefficient_at_that_power_factor_microvolt_per_K": {"300 K": -101}}, "gap_of_these_bands_eV": 1.45}, "ground_state": {"method": "r²SCAN+rVV10", "program": "dft", "energy_above_hull_meV_per_atom": 8, "magnetic_order": "none"}, "notes_on_the_results": {"notes": ["The bands are r²SCAN's, corrected by a fit to HSE06's own levels at 41 k-points. Near the edges the fit misses a point that is left out of it by about 5 meV, on average.", "The bands have a gap of 1.45 eV, against a gap of 1.07 eV in r²SCAN with spin–orbit coupling.", "The sums count the calculated bands' states within 1.2 eV of the band edges, with BoltzTraP2's limit on the Fermi function's argument (fd._FD_XMAX) set to 60. For the second set, our script finds the mean squared velocity at each energy in bins of 0.005 meV, on up to eight randomly shifted k-meshes.", "BoltzTraP2 interpolated the bands from 392 k-points that symmetry leaves distinct, and misses further points near the edges by about 1 meV. The crystal's lattice planes lie up to 19.3 Å apart, so each k-point near a band edge was put on a line of 16 across the zone, at right angles to those planes. As a check, the sums were repeated with lines of half as many, and with a Fourier series that is smoother from one line to the next, each time with other random shifts. That changes the given tables of Seebeck coefficients and conductivities by 3% or less, with a coefficient's size taken as at least 86 μV/K and at most 500. The values along an axis are null wherever it conducts under 2% as well as the best, since the fit's errors of a few meV can exceed the bands' own dispersion along it.", "The undoped values hang on the gap, and the coefficient above all on the assumption that electrons and holes have the same relaxation time. At 900 K the two sets disagree even in its sign, so the bands alone don't settle it. At 900 K they hold only for a perfect crystal, since a real one's defects can outnumber so few carriers. At 300 and 600 K so few carriers cross the gap that they aren't given.", "The values without an axis are for grains of all orientations side by side. It can conduct under 5% as well along c as it does at best, so the coefficient there is of little use, and a few carriers of the other sign can set it.", "The highest power factor is sought among the dopings of 10¹⁷ to 10²¹ per cm³ that give the coefficient the carriers' own sign, and leave the Fermi level within 0.5 eV of the gap. At 300 K its coefficient is under 100 μV/K in size, so the carriers' own conduction of heat would leave a poor thermoelectric.", "The remaining notes are on the crystal's structure and ground state.", "At its size, the gap in r²SCAN+rVV10 is typically 20 to 40% too narrow, by our tests, and can be under half the real one."]}, "run_times": {"this_property": ["r²SCAN single point, 2 runs (9 atoms): 6 s (98 k-points) and 19 s (288 k-points) on 4 vCPUs (AMD EPYC).", "r²SCAN single point with band energies, 2 runs (9 atoms, 98 k-points): 8 s (bands at 23 k-points) and 24 s (bands at 72 k-points) on 4 vCPUs (AMD EPYC).", "r²SCAN+SOC single point with band energies, 3 runs (9 atoms, 98 k-points): from 8 s (bands at 10 k-points) to 18 s (bands at 89 k-points) on 16 vCPUs (AMD EPYC), summing to 38 s.", "r²SCAN+SOC single point with band energies (9 atoms, 98 k-points, bands at 7 k-points): 49 s on 4 vCPUs (Intel Xeon).", "Gaussian-process model of a hybrid's correction to the bands, 3 runs: 1 s each on 4 vCPUs (AMD EPYC), summing to 3 s.", "HSE06+SOC single point with band energies, 2 runs (9 atoms, 36 k-points, light settings): 2.2 min (bands at 15 k-points) and 2.5 min (bands at 19 k-points) on 16 vCPUs (AMD EPYC).", "r²SCAN+SOC single point with band energies, 2 runs (9 atoms, 98 k-points, bands at 157 k-points): 50 to 91 s each on 16 vCPUs (Intel Xeon).", "BoltzTraP2, band interpolation and Boltzmann transport, 3 runs (9 atoms, 18 bands): from 53 s (200 irreducible k-points) to 97 s (392 irreducible k-points) on 4 vCPUs (Intel Xeon), summing to 4.0 min.", "Together these used 2.4 vCPU-hours."]}}